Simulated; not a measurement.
{"property": "capture of carriers at a defect's level", "host": "wurtzite GaN", "formula": "GaN", "space_group": "P6_3mc", "defect": "Ge on a site of Ga next to an interstitial N", "symbol": "Ge_Ga–N_i", "level": "(+1/0)", "series": ["Capture at the levels of Ge_Ga–N_i in wurtzite GaN", "Capture at the (+1/0) level of Ge_Ga in wurtzite GaN, alone and with a neighbouring defect", "Capture at the (+1/0) level of N_i in wurtzite GaN, alone and with a neighbouring defect"], "method": "Every value is calculated by DFT, and not measured, in our plane-wave PAW DFT code. Each is under its method's name: the screened hybrid HSE06; DD-r²SCAN, which is r²SCAN with a share of 1/ε∞ = 0.184 of unscreened exact exchange; the middle-range hybrid HISS; or plain r²SCAN, whose gap is too narrow. The cell has 156 sites, on r²SCAN's lattice, with one mean-value k-point and smooth cutoffs centred on 480 eV (HSE06 and HISS) and 510 eV (DD-r²SCAN and r²SCAN). Each charge's start came from a search of many sites, shapes and spins in r²SCAN and HSE06, on an earlier build. HSE06 relaxed those starts. To find two states that a downhill path joins, one charge's structure is then given the other charge and relaxed. Each method relaxed both states at those spins, and followed each along the line through the minima, with closed shells kept unpolarised. Lower electronic states were searched for at both minima's structures, and not at the other points. The points take a looser SCF tolerance than the default, which moved a test's energy by under 0.2 meV. Where the carrier leaves its orbital on the defect, the difference of the two curves is extended as a straight line. Levels have Kumagai and Oba's correction (Phys. Rev. B 89, 195205), and count from that method's own band edges. The ions beyond the cell are added, as a second vibration that a point charge displaces, to the relaxation energies, Huang–Rhys factors, light, barriers and cross-sections. Cross-sections follow Alkauskas, Yan and Van de Walle (Phys. Rev. B 90, 075202), on each method's anharmonic curves. All take HSE06's electron–phonon coupling with the bands within 26 meV of the edge, uncorrected for the cell's charge, and a point charge's Sommerfeld factor at HSE06's harmonic mean mass. That analysis is by our own code. There is no spin–orbit coupling, dispersion term, vibrational entropy or narrowing of the gap by vibrations.", "lab_check": {"result": "This kind missed most of the marks that were set before it was compared with measurements. Only its levels passed. The figures are HSE06's, mostly for Si, Ge and GaN, and no gate oxide or silicon nitride was checked.", "levels": "Passed in HSE06 and DD-r²SCAN, and missed in the other two. 55 of 57 were found, and missed by 0.13 eV on average (10% of the gap), and by up to 0.67. DD-r²SCAN's missed by 0.13, HISS's by 0.18 and r²SCAN's by 0.28. Differences within a host missed by 0.14 eV, which is 90% of their mean size, though those over 0.2 eV had the right sign in 93% of pairs. The only three in oxides (Ga₂O₃ and ZnO) were all about 0.4 eV too shallow (34 to 71% of their depth). HSE06's gaps of GaN and AlN are 8% too narrow, and the other hybrids' 5 to 16% too wide. Oxides' gaps may be further off.", "relaxation_energies": "Missed. 20 were too large by 0.17 eV on average (53% of the measured mean), as an offset and not a factor, and the other hybrids' were larger still. In GaN about 0.07 eV of that comes from how the measured ones are defined. Changes within a host were good to 28%, and those over 0.1 eV had the right sign in 96% of pairs. Ten phonon energies were 37% too low, largely as they leave out the ions beyond the cell.", "light": "Missed. All 16 energies were too low, by 0.45 eV on average (17%; DD-r²SCAN's missed by 12% and HISS's by 11%) and by up to 1.3 in ZnO, though changes over 0.2 eV within a host all had the right sign. Ten widths in GaN were within 11% on average, but their order was unreliable.", "cross_sections": "Missed badly. 30 of 44 got a value. The 16 that release under three times their relaxation energy were off by a median factor of 10, and by up to 10⁵. The other 14 were off by a median factor of about 6,000, and by up to 10¹⁰ or more, nearly all too low, as were all 7 at attractive centres.", "barriers": "Missed. The cross-sections' own had a value for only 11, which missed by 0.02 eV on average, or as much as their size. Of the 16 classical barriers on the curves, 8 were under 0.1 eV, and the rest were 0.12 to 2.3 eV. So a high barrier or a small cross-section here doesn't show that the real capture is slow."}, "known_error": "A random sample, of 69 levels of 25 defects, was repeated in HSE06 in a cell about twice as large, at one k-point. In gaps over 2 eV the levels moved by 0.3% of the gap on average, the relaxation energies by 1.5% of their mean and the barriers by 5% of theirs. In narrower gaps those were 1.3%, 7% and 27%, the last mostly in a few cases. Cross-sections typically moved under twofold, but at worst by over 10⁵ (in Ge). By the later, fuller set of those repeats, about one in nine distances between the minima, and one in seven Huang–Rhys factors, moved by 10% or more. Searching 26 crossings in all coordinates changed their barriers by about 20% of their mean, and lowered 5 by over 0.1 eV. In a small cell, VASP's HSE06 repeated 172 sums of the two relaxation energies to 0.3% of their mean in the wider gaps, and to 0.5% in the narrower. In one more it ended in another electronic state, and was 55% higher. A barrier that rests on an extended curve is rough. Searching 61 defects again, with three times the random moves, found a lower state at 7 of their 183 stable charges (4%).", "definitions": "Q is the mass-weighted distance along the straight line from the higher charge's minimum (x = 0) to the lower's (x = 1). A charge's relaxation energy is its energy at the other's structure above its own minimum. Its phonon energy is from the cell's curvature along Q about that minimum, and its Huang–Rhys factor counts the phonons in its relaxation. A barrier on the curves is the least classical energy at which the two states meet, with the carrier at its band's edge. Tunnelling or a crossing off the line can make a real activation energy far lower, and a repulsive centre's field adds to it. Marcus's is (released − λ)²/4λ, for the mean relaxation energy λ, where the two are within twofold. A capture is inverted if it releases more than the final charge's relaxation energy. Light's energies are vertical ones, between the level and that band's edge. They're given where they lie in the gap and both charges keep the carrier on the defect, and don't show that it glows. A width is at half height, for a Gaussian. It takes one vibration along the line for all those in the cell, and so is narrower than they would give wherever soft and stiff ones both take part. A cross-section is for direct capture by many phonons alone, into one final structure, and is the coefficient over √(3kT/m), with the density-of-states mass. It leaves out capture through excited or hydrogen-like states, other vibrations, Auger capture and light, so a real one can be far larger. The carrier is taken to be in its band, though many oxides trap holes by themselves. A host's atom between the sites, with an empty site beside it, has sometimes just swung aside by about 1 Å, with its bonds whole. A small v is a vacancy.", "notes_with_values_in_HSE06_unless_they_name_another_method": ["Some of these results are doubtful; see the notes after them."], "band_gap_eV": {"HSE06": 3.21, "DD-r²SCAN": 3.69, "HISS": 4.06, "r²SCAN": 2.36}, "level_above_valence_band_eV": {"HSE06": 1.81, "DD-r²SCAN": 2.07, "HISS": 2.21, "r²SCAN": 1.29}, "distance_between_the_minima_u½Å": {"HSE06": 2.19, "DD-r²SCAN": 2.09, "HISS": 1.83, "r²SCAN": 2.23}, "longest_move_of_an_atom_Å": {"HSE06": 0.21, "DD-r²SCAN": 0.22, "HISS": 0.18, "r²SCAN": 0.22}, "part_of_each_relaxation_energy_from_ions_beyond_the_cell_eV": 0.14, "states": [{"charge": 1, "net_spin_μB": 1, "structure_in_HSE06": "One Ge lies on a 4-fold site of Ga, with 4 N at 1.80 to 1.88 Å. One N lies 0.68 Å from a 4-fold site of N, with 1 N at 1.33 Å, 1 Ge at 1.80 Å and 1 Ga at 1.91 Å. Those two atoms are 1.80 Å apart. Of the host's other atoms, these have drawn apart: Ga–N from 1.95 to 2.64 Å.", "relaxation_energy_eV": {"HSE06": 0.81, "DD-r²SCAN": 0.86, "HISS": 0.85, "r²SCAN": 0.74}, "phonon_energy_meV": {"HSE06": 35, "DD-r²SCAN": 37, "HISS": 42, "r²SCAN": 34}, "Huang_Rhys_factor": {"HSE06": 20.0, "DD-r²SCAN": 21.0, "HISS": 18.0, "r²SCAN": 19.0}}, {"charge": 0, "net_spin_μB": 0, "structure_in_HSE06": "One Ge lies on a 4-fold site of Ga, with 4 N at 1.75 to 1.89 Å. One N lies 0.72 Å from a 4-fold site of N, with 1 N at 1.42 Å and 2 Ga at 1.84 Å. Those two atoms are 2.75 Å apart. Of the host's other atoms, these have drawn apart: Ga–N from 1.95 to 2.66 Å and Ga–N from 1.95 to 2.66 Å.", "relaxation_energy_eV": {"HSE06": 0.79, "DD-r²SCAN": 0.74, "HISS": 0.74, "r²SCAN": 0.74}, "phonon_energy_meV": {"HSE06": 34, "DD-r²SCAN": 35, "HISS": 39, "r²SCAN": 32}, "Huang_Rhys_factor": {"HSE06": 21.0, "DD-r²SCAN": 19.0, "HISS": 17.0, "r²SCAN": 20.0}}], "electron_capture": {"reaction": "Ge_Ga–N_i(+1) + e⁻ → Ge_Ga–N_i(0)", "centre": "attractive", "energy_released_eV": {"HSE06": 1.4, "DD-r²SCAN": 1.62, "HISS": 1.85, "r²SCAN": 1.08}, "barrier_on_the_curves_eV": {"r²SCAN": 0.05}, "Marcus's_barrier_eV": {"HSE06": 0.11, "DD-r²SCAN": 0.21, "HISS": 0.35, "r²SCAN": 0.04}, "emitted_light_eV": {"HSE06": 0.61, "DD-r²SCAN": 0.87, "HISS": 1.11, "r²SCAN": 0.34}, "its_width_at_0_K_eV": {"HSE06": 0.43, "DD-r²SCAN": 0.41, "HISS": 0.43}, "absorbed_light_that_frees_the_carrier_eV": {"HSE06": 2.21, "DD-r²SCAN": 2.48, "HISS": 2.7, "r²SCAN": 1.81}, "doubts_on_the_cross_section": "An attractive centre often captures much faster through its hydrogen-like states.", "direct_multiphonon_cross_section_at_300_K_cm²": {"HSE06": 1.8e-17, "DD-r²SCAN": 6e-19, "HISS": 2.2e-20, "r²SCAN": 9.1e-17}, "its_range_among_the_hybrids_in_decades": 2.9, "in_HSE06": {"coupling_eV_per_u½Å": 0.013, "coupling_taken_at": "Ge_Ga–N_i(+1)", "Sommerfeld_factor_at_300_K": 7.4, "coefficient_at_300_K_cm³_per_s": 4.7e-10, "cross_section_cm²": {"150 K": 1.4e-17, "450 K": 2.7e-17}, "its_activation_energy_near_300_K_eV": 0.02}}, "hole_capture": {"reaction": "Ge_Ga–N_i(0) + h⁺ → Ge_Ga–N_i(+1)", "centre": "neutral", "energy_released_eV": {"HSE06": 1.81, "DD-r²SCAN": 2.07, "HISS": 2.21, "r²SCAN": 1.29}, "barrier_rests_on_an_extended_curve_in": "HSE06, DD-r²SCAN, HISS and r²SCAN", "barrier_on_the_curves_eV": {"r²SCAN": 0.09}, "Marcus's_barrier_eV": {"HSE06": 0.32, "DD-r²SCAN": 0.51, "HISS": 0.63, "r²SCAN": 0.1}, "emitted_light_eV": {"HSE06": 1.0, "DD-r²SCAN": 1.21, "HISS": 1.36, "r²SCAN": 0.55}, "its_width_at_0_K_eV": {"DD-r²SCAN": 0.47, "HISS": 0.49}, "absorbed_light_that_frees_the_carrier_eV": {"HSE06": 2.6, "DD-r²SCAN": 2.82, "HISS": 2.95, "r²SCAN": 2.03}, "direct_multiphonon_cross_section_at_300_K_cm²": {"HSE06": 2.7e-18, "DD-r²SCAN": 1.1e-19, "HISS": 1.8e-20, "r²SCAN": 1.8e-16}, "its_range_among_the_hybrids_in_decades": 2.2, "in_HSE06": {"coupling_eV_per_u½Å": 0.01, "coupling_taken_at": "Ge_Ga–N_i(+1)", "Sommerfeld_factor_at_300_K": 1.0, "coefficient_at_300_K_cm³_per_s": 2.7e-11, "cross_section_cm²": {"150 K": 8.5e-19, "450 K": 8e-18}, "its_activation_energy_near_300_K_eV": 0.06}}, "agreement_between_methods": {"the_level_lies": {"in the gap's upper half": "HSE06, DD-r²SCAN, HISS and r²SCAN"}, "the_lower_barrier_on_the_curves_is": {"the electron's": "HSE06 and DD-r²SCAN", "the hole's": "HISS", "neither, within 0.05 eV or both too high": "r²SCAN"}, "the_electron's_capture_is": {"inverted": "HSE06, DD-r²SCAN, HISS and r²SCAN"}, "the_hole's_capture_is": {"inverted": "HSE06, DD-r²SCAN, HISS and r²SCAN"}, "range_of_λ_among_the_hybrids_as_percent_of_its_mean": 1}, "atoms_in_HSE06": {"orbital_that_takes_the_carrier": "By Löwdin's projections at x = 0.5 and one k-point, which can make like atoms differ, it has 48% on N2 (mostly p) and 22% on N1 (mostly p), and 2% on the half of the atoms that is furthest from the defect.", "bonds_and_near_distances_that_change_most_Å_from_+1_to_0": ["Ga4–N6 1.973 → 2.068", "N2–N1 1.330 → 1.417", "Ga1–N1 1.913 → 1.846", "Ga2–N2 1.897 → 1.838", "Ga3–N2 1.888 → 1.838", "N1–Ge1 1.803 → 1.754"], "columns": "atom | place at x = 0, in Å from the defect's middle | move to x = 1, in Å | moments at x = 0 and 1, in μB | Bader charges likewise", "nearest_atoms": ["N1 | 0.14 -0.14 0.88 | 0.08 0.03 0.01 | 0.26 0.00 | -1.00 -1.18", "Ge1 | -0.14 0.14 -0.88 | -0.02 -0.04 0.07 | 0.04 0.00 | 2.13 2.12", "N2 | -0.72 0.44 1.70 | 0.07 -0.05 0.19 | 0.46 0.00 | -0.85 -1.16", "N3 | 1.38 -0.79 -1.39 | 0.00 0.00 0.00 | 0.01 0.00 | -1.67 -1.68", "N4 | -0.26 1.96 -1.29 | -0.01 -0.02 0.00 | 0.00 0.00 | -1.67 -1.68", "N5 | -1.77 -0.71 -1.29 | -0.03 -0.01 -0.01 | 0.01 0.00 | -1.67 -1.68", "Ga1 | 1.53 -0.92 1.95 | 0.02 0.04 -0.02 | 0.03 0.00 | 1.71 1.72", "Ga2 | -2.07 -0.83 2.14 | 0.01 0.05 -0.05 | 0.03 0.00 | 1.70 1.70", "Ga3 | -0.36 2.25 2.05 | 0.01 -0.07 0.04 | 0.03 0.00 | 1.70 1.70", "Ga4 | -0.29 0.17 4.51 | 0.00 0.01 -0.14 | 0.01 0.00 | 1.71 1.72", "N6 | -0.27 0.16 6.48 | 0.00 0.00 -0.05 | 0.00 0.00 | -1.68 -1.68"]}, "curves_in_HSE06": {"columns": "x | Q in u½Å | the cell's energy in eV above its own minimum, of Ge_Ga–N_i(+1) | of Ge_Ga–N_i(0). Brackets mark a point that the curve leaves out, as one charge's electrons are changing their state there or before it, and a dash one that wasn't obtained.", "points": ["-1.95 | -4.28 | 2.585 | (4.892)", "-1.41 | -3.10 | 1.389 | 3.487", "-0.92 | -2.01 | 0.594 | 2.276", "-0.44 | -0.96 | 0.139 | 1.317", "0.00 | 0.00 | 0.000 | 0.647", "0.25 | 0.55 | 0.045 | 0.367", "0.50 | 1.10 | 0.180 | 0.164", "0.75 | 1.64 | 0.404 | 0.041", "1.00 | 2.19 | (0.666) | 0.000", "1.46 | 3.20 | (1.284) | 0.144", "1.93 | 4.24 | (2.204) | 0.610", "2.40 | 5.26 | (3.390) | 1.424", "2.86 | 6.26 | – | 2.651"]}, "host_crystal": {"primitive_cell_Å": ["3.1839 0.0000 0.0000", "-1.5920 2.7574 0.0000", "0.0000 0.0000 5.1846"], "supercell_matrix": [[3, -1, 1], [-2, -3, 2], [1, -2, -2]], "nearest_image_Å": 12.6, "means_over_directions_in_r²SCAN": {"optical_permittivity": 5.43, "static_permittivity": 9.95, "mean_longitudinal_optical_phonon_meV": 91}, "masses_of_one_band_and_valley_in_HSE06": {"electron": {"density_of_states": 0.2, "harmonic_mean": 0.2}, "hole": {"density_of_states": 1.4, "harmonic_mean": 0.51}}}, "notes_on_the_results": {"notes_with_values_in_HSE06_unless_they_name_another_method": ["In HSE06 and r²SCAN the carrier changes its orbital on the defect between the minima. The curves keep to one orbital, so barriers beyond that change are less sure."]}, "run_times": ["HSE06 relaxation and search for lower electronic states in our DFT code, 3 runs (157 atoms): 27 to 37 s each on one H100.", "HSE06 in our DFT code: both charges' relaxations, the points of both curves, and the searches for lower electronic states (157 atoms): 227 s on one H100.", "HSE06 relaxation of the perfect supercell, and band edges in the primitive cell, in our DFT code (156 atoms): 19 s on one H200.", "HSE06 electron–phonon couplings with the band edges in our DFT code (157 atoms): 138 s on one H100.", "DD-r²SCAN in our DFT code: both charges' relaxations, the points of both curves, and the searches for lower electronic states (157 atoms): 299 s on one H100.", "DD-r²SCAN relaxation of the perfect supercell, and band edges in the primitive cell, in our DFT code (156 atoms): 17 s on one H200.", "HISS in our DFT code: both charges' relaxations, the points of both curves, and the searches for lower electronic states (157 atoms): 355 s on one H100.", "HISS relaxation of the perfect supercell, and band edges in the primitive cell, in our DFT code (156 atoms): 28 s on one H200.", "r²SCAN in our DFT code: both charges' relaxations, the points of both curves, and the searches for lower electronic states (157 atoms): 917 s on 32 vCPUs (Intel Xeon 6975P-C).", "r²SCAN relaxation of the perfect supercell, and band edges in the primitive cell, in our DFT code (156 atoms): 12 s on one H200."]}